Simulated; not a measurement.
{"formula": "La2CuGe2", "space_group": "C2/m", "property": "orbital make-up of the electronic states", "method": {"name": "r²SCAN, with Löwdin's projections of the states", "program": "our DFT code", "known_error": "In our tests on 61 crystals, our DFT code and VASP agreed within 0.05 eV on a centre and 1 point on a share nine times in ten, but another choice of orbitals often changes a share by 10 to 60% of itself, and typically moves a centre by 0.1 eV, or by 0.3 for an early metal's d and 0.7 for a metal's p."}, "notes": ["Our DFT code projects the states on free atoms' orbitals, made orthogonal by Löwdin's method, and our own script averages over energy, so counts and shares are approximate.", "A shell's centre is the mean energy of the middle 80% of its filled states, over all its element's atoms, and its marks are the means around their 10% and 90% points. Its count includes its share of the bonds, so a formally empty shell has one too.", "Energies are from the Fermi level, and states are counted down to −12 eV, or −17 for La 5d, Ge 4s and Ge 4p. A shell may have gaps between its marks, so its centre is a mean and needn't be a level. Weight in a distant band can pull a mark far out, and the centre too.", "Densities of states are of both spins, and are converged to about 5%, except beside narrow peaks and in dips. Those at the Fermi level are averaged over about 0.1 eV, so beside a steep edge they take in its tail.", "The rest of the states lies in shells that aren't named, such as most elements' outer s, or in no orbital, as between the atoms. Most metals' empty p shells aren't projected on, so their neighbours' counts and shares take in part of that weight.", "The d shell of La is wide enough to take in part of the neighbours' states, so its weight in the filled states and at the Fermi level can be too high.", "The f shell of La is empty in the free atom, so its count is mixed in from other states, and its weight in the filled states and at the Fermi level depends much on the projection."], "caution": "The crystal's structure or ground state is in some doubt; see the notes after the results.", "values": {"filled_shells": {"La 5d": {"electrons_per_atom": 2.2, "centre_eV": -2.05, "lower_mark_eV": -6.9, "upper_mark_eV": -0.3}, "La 4f": {"electrons_per_atom": 0.2, "centre_eV": -1.57, "lower_mark_eV": -4.7, "upper_mark_eV": -0.3}, "Cu 3d": {"electrons_per_atom": 9.7, "centre_eV": -3.26, "lower_mark_eV": -3.7, "upper_mark_eV": -2.4}, "Ge 4s": {"electrons_per_atom": 1.4, "centre_eV": -8.47, "lower_mark_eV": -9.8, "upper_mark_eV": -5.4}, "Ge 4p": {"electrons_per_atom": 3.0, "centre_eV": -2.31, "lower_mark_eV": -4.9, "upper_mark_eV": -0.8}}, "states_at_the_fermi_level_per_eV_per_atom": 0.23, "mean_states_per_eV_per_atom_in_ranges_from_the_fermi_level": {"−1.5 to 0 eV": 0.62, "−0.3 to 0 eV": 0.53, "0 to 0.3 eV": 0.37, "0 to 1.5 eV": 0.53}, "shares_at_the_fermi_level_percent": {"La 5d": 59, "Ge 4p": 20, "La 4f": 6, "Cu 3d": 5, "Ge 4s": 1, "the rest": 8}, "states_at_the_fermi_level_per_eV_per_atom_of_its_element": {"La 5d": 0.34, "La 4f": 0.034, "Cu 3d": 0.055, "Ge 4s": 0.009, "Ge 4p": 0.12}}, "structure": {"cell": {"a": 11.305, "b": 4.367, "c": 11.028, "beta": 118.62}, "sites": [["La", "4i", 0.1093, 0, 0.4112], ["La", "4i", 0.2896, 0, 0.8502], ["Cu", "4i", 0.4472, 0, 0.1866], ["Ge", "4i", 0.0418, 0, 0.9126], ["Ge", "4i", 0.3899, 0, 0.3808]], "relaxed_in": "r²SCAN", "starting_structure": "a calculated one from the Alexandria database"}, "ground_state": {"method": "r²SCAN", "program": "our DFT code", "energy_above_hull_meV_per_atom": 46, "magnetic_order": "antiferromagnetic"}, "notes_on_the_results": {"notes": ["Within 1.5 eV of the Fermi level the density of states, per eV and atom and averaged over about 0.1 eV, is highest (0.89) at the upper end of that range. Within 1.5 eV of the Fermi level it is lowest (0.20) at +0.05 eV.", "The remaining notes are on the crystal's structure and ground state.", "DFT often gives a metal weak moments that the real one lacks, so this one's may not be real."]}, "run_times": {"this_property": ["Our DFT code, r²SCAN single point with density of states, 2 runs (20 atoms, 243 k-points, 1,024-point k-mesh for the density of states, spin-polarised): 4.5 to 4.8 min each on 16 vCPUs (AMD EPYC)."]}}